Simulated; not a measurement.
{"formula": "Cu2MgIn2S5", "space_group": "Cm", "property": "Seebeck coefficient against doping and temperature", "of": {"carriers": "holes"}, "method": {"name": "Boltzmann equation at a constant relaxation time, on r²SCAN's bands with spin–orbit coupling", "program": "The DFT code and BoltzTraP2 26.3.1", "known_error": "In our tests on 18 doped crystals with gaps under 1 eV in r²SCAN, it missed 76 measured coefficients by 24 μV/K in the median, and nine in ten by under 100. Our checks add no k-points between the lines that a note describes, so a value can occasionally be off by several times what they show, above all where many bands cross near an edge, as in a supercell."}, "notes": ["The undoped values hang on the gap, and the coefficient above all on the assumption that electrons and holes have the same relaxation time. At 300 K they hold only for a perfect crystal, since a real one's defects can outnumber so few carriers.", "Each mass is that of one parabolic band with as many holes and the same conductivity or Seebeck coefficient. Those are of the holes alone, and count the undoped crystal's own among them.", "While one sign of carrier conducts, the coefficient depends on how the relaxation time changes with energy, and not on its length. The second set of values has scattering in proportion to the density of states, which in doped crystals missed measurements by more, nearly always falling short, and sometimes had the wrong sign.", "The highest power factor is sought among the dopings of 10¹⁷ to 10²¹ per cm³ that give the coefficient the carriers' own sign, and leave the Fermi level within 0.5 eV of the gap.", "Doping only moves the Fermi level in the static crystal's bands, which is crude at 10²¹ per cm³. Phonon drag and polarons are left out, and whether the crystal can be so doped or so heated isn't calculated.", "The remaining notes are on the crystal's structure and ground state.", "r²SCAN puts Cu's and Ag's filled d levels too high, so such a compound's gap is typically 0.6 to 1.1 eV too narrow, and can close."], "caution": "Some of these results are doubtful; see the notes after them.", "values": {"net_doping_per_cm3": [1e+18, 1e+19, 1e+20, 1e+21], "seebeck_coefficient_microvolt_per_K": {"300 K": [548, 350, 156, 34], "600 K": [29, 403, 227, 73], "900 K": [-163, 87, 272, 116]}, "seebeck_coefficient_with_scattering_by_density_of_states_microvolt_per_K": {"300 K": [523, 330, 133, -1], "600 K": [-376, 30, 184, 19], "900 K": [-228, -277, 55, 45]}, "seebeck_coefficient_by_axis_microvolt_per_K": {"best conducting": {"300 K": [548, 350, 156, 36], "600 K": [265, 415, 228, 71], "900 K": [-22, 257, 276, 111]}, "second": {"300 K": [545, 347, 152, 8], "600 K": [-225, 359, 214, 62], "900 K": [-255, -141, 243, 113]}, "third": {"300 K": [521, 342, 158, 195], "600 K": [-452, -165, 422, 293], "900 K": [-294, -333, 278, 300]}}, "conductivity_over_relaxation_time_1e18_per_ohm_m_s": {"300 K": [0.033, 0.33, 3.0, 17], "600 K": [0.069, 0.26, 2.4, 16], "900 K": [0.53, 0.41, 1.9, 14]}, "conductivity_over_relaxation_time_by_axis_1e18_per_ohm_m_s": {"best conducting": {"300 K": [0.086, 0.85, 8.0, 46], "600 K": [0.12, 0.68, 6.4, 42], "900 K": [0.7, 0.8, 5.1, 36]}, "second": {"300 K": [0.012, 0.12, 1.1, 4.7], "600 K": [0.05, 0.097, 0.86, 4.5], "900 K": [0.49, 0.27, 0.67, 4.2]}, "third": {"300 K": [0.0002, 0.0019, 0.017, 0.24], "600 K": [0.034, 0.0067, 0.027, 0.67], "900 K": [0.4, 0.18, 0.083, 1.1]}}, "undoped_seebeck_coefficient_microvolt_per_K": {"300 K": -451, "600 K": -242, "900 K": -180}, "undoped_seebeck_coefficient_with_scattering_by_density_of_states_microvolt_per_K": {"300 K": -664, "600 K": -328, "900 K": -220}, "undoped_seebeck_coefficient_by_axis_microvolt_per_K": {"best conducting": {"300 K": -172, "600 K": -77, "900 K": -57}, "second": {"300 K": -620, "600 K": -341, "900 K": -256}, "third": {"300 K": -721, "600 K": -393, "900 K": -286}}, "undoped_conductivity_over_relaxation_time_1e18_per_ohm_m_s": {"300 K": 0.00077, "600 K": 0.096, "900 K": 0.58}, "undoped_conductivity_over_relaxation_time_by_axis_1e18_per_ohm_m_s": {"best conducting": {"300 K": 0.001, "600 K": 0.12, "900 K": 0.73}, "second": {"300 K": 0.00072, "600 K": 0.091, "900 K": 0.55}, "third": {"300 K": 0.00058, "600 K": 0.075, "900 K": 0.45}}, "undoped_carriers_of_each_sign_per_cm3": {"300 K": 3700000000000000.0, "600 K": 5.5e+17, "900 K": 3.9e+18}, "fermi_level_below_the_valence_band_top_eV": {"300 K": [-0.11, -0.05, 0.02, 0.19], "600 K": [-0.26, -0.15, -0.02, 0.18], "900 K": [-0.34, -0.27, -0.09, 0.14]}, "conductivity_mass_in_electron_masses": {"300 K": [0.86, 0.87, 0.93, 1.7], "600 K": [1.1, 1.1, 1.2, 1.8], "900 K": [1.4, 1.4, 1.5, 2.0]}, "seebeck_mass_in_electron_masses": {"300 K": [1.5, 1.5, 1.4, 1.1], "600 K": [1.3, 1.3, 1.3, 1.3], "900 K": [1.4, 1.4, 1.4, 1.4]}, "highest_power_factor_over_relaxation_time_1e10_W_per_m_K2_s": {"300 K": 7.5, "600 K": 14, "900 K": 20}, "doping_at_that_power_factor_per_cm3": {"300 K": 8e+19, "600 K": 2e+20, "900 K": 4e+20}, "seebeck_coefficient_at_that_power_factor_microvolt_per_K": {"300 K": 174, "600 K": 172, "900 K": 165}, "gap_of_these_bands_eV": 0.41}, "structure": {"cell": {"a": 20.493, "b": 3.955, "c": 5.513, "beta": 105.53}, "sites": [["Cu", "2a", 0, 0, 0], ["Cu", "2a", 0.1956, 0, 0.1993], ["Mg", "2a", 0.4039, 0, 0.4137], ["In", "2a", 0.596, 0, 0.6058], ["In", "2a", 0.7974, 0, 0.8161], ["S", "2a", 0.0983, 0, 0.3319], ["S", "2a", 0.2946, 0, 0.5332], ["S", "2a", 0.4984, 0, 0.7833], ["S", "2a", 0.6975, 0, 0.9841], ["S", "2a", 0.904, 0, 0.1547]], "relaxed_in": "r²SCAN", "starting_structure": "a calculated one, made by putting other elements into a structure from the Materials Project or the Crystallography Open Database and relaxing it with the learned potential PET-OMat"}, "ground_state": {"method": "r²SCAN", "program": "dft", "energy_above_hull_meV_per_atom": 23, "magnetic_order": "none"}, "notes_on_the_results": {"notes": ["The undoped crystal's own electrons and holes change the coefficient by 10 μV/K or more up to 10¹⁹ per cm³ at 600 K and up to 10¹⁹ at 900 K, and the second set's often at heavier doping and lower temperature too. Those values, of which some even have their sign reversed, hang on the gap, and on giving electrons and holes the same relaxation time. r²SCAN usually makes a gap too narrow.", "The bands have a gap of 0.41 eV, against a gap of 0.42 eV without spin–orbit coupling.", "Within 0.3 eV of their top, the valence bands have maxima at the zone-boundary point k = (1, 0, 0) (one valley) and at Γ (one valley, 0.25 eV lower). Here k is in the reciprocal axes of the conventional cell. Valleys with a barrier of under 15 meV between them count as one. Where two bands cross, the interpolation can make the crossing look like a valley.", "The sums count the calculated bands' states within 1.2 eV of the band edges, with BoltzTraP2's limit on the Fermi function's argument (fd._FD_XMAX) set to 60. For the second set, our script finds the mean squared velocity at each energy in bins of 0.005 meV, on up to eight randomly shifted k-meshes.", "BoltzTraP2 interpolated the bands from 1,064 k-points that symmetry leaves distinct, and misses further points near the edges by about 1 meV. The crystal's lattice planes lie up to 9.9 Å apart, so each k-point near a band edge was put on a line of 16 across the zone, at right angles to those planes. As a check, the sums were repeated with lines of half as many, and with a Fourier series that is smoother from one line to the next, each time with other random shifts. That changes the given tables of Seebeck coefficients and conductivities by 2% or less, with a coefficient's size taken as at least 86 μV/K and at most 500.", "The values without an axis are for grains of all orientations side by side. In so low a symmetry the axes are the conductivity's principal ones, which are found anew at each doping and temperature. It can conduct under 5% as well along the third as it does at best, so the coefficient there is of little use, and a few carriers of the other sign can set it."]}, "run_times": {"this_property": ["r²SCAN+SOC single point with band energies, 8 runs (10 atoms, 100 k-points): from 20 s (bands at 5 k-points) to 2.6 min (bands at 191 k-points) on 16 vCPUs, summing to 11 min.", "BoltzTraP2, band interpolation and Boltzmann transport, 3 runs (10 atoms, 16 bands): from 40 s to 68 s (both of those: 1,064 irreducible k-points) on 4 vCPUs (AMD EPYC), summing to 2.5 min.", "BoltzTraP2, band interpolation and search for valleys (10 atoms, 16 bands, 303 irreducible k-points): 19 s on 4 vCPUs (Intel Xeon).", "Together these used 3.0 vCPU-hours."]}}